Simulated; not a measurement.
{"formula": "Rb2AlH5", "space_group": "P4/mmm", "property": "effective masses", "method": {"name": "r²SCAN without spin–orbit coupling or phonons, as the bare bands' conductivity masses, averaged over each edge's carriers at 300 K", "program": "The DFT code and BoltzTraP2 26.3.1", "known_error": "In our tests against HSE06 with spin–orbit coupling, r²SCAN's mean masses were 8% off for the electrons of 12 semiconductors and 13% off for the holes of nine, which were mostly too light."}, "notes": ["A carrier's mass is the harmonic mean over directions.", "The distance to the next band is the least at one k-point, among the states within 0.1 eV of the edge.", "Coordinates of k are in the reciprocal axes of the conventional cell.", "The remaining notes are on the crystal's structure and ground state.", "The gap in r²SCAN is typically 20 to 30% too narrow, by our tests."], "caution": "The crystal's structure or ground state is in some doubt; see the notes after the results.", "values": {"electron_mass_mₑ": 0.53, "electron_masses_by_direction_mₑ": {"in the ab plane": 0.55, "along c": 0.51}, "electron_density_of_states_mass_mₑ": 0.83, "effective_density_of_conduction_states_at_300_K_per_cm3": 1.9e+19, "conduction_bottom_at": "near k = (0, 0, 0.19)", "distance_to_the_next_conduction_band_eV": 2.04, "hole_mass_mₑ": 1.1, "hole_masses_by_direction_mₑ": {"in the ab plane": 1.0, "along c": 1.5}, "hole_density_of_states_mass_mₑ": 1.1, "effective_density_of_valence_states_at_300_K_per_cm3": 2.8e+19, "valence_top_at": "Z", "distance_to_the_next_valence_band_eV": 2.38}, "structure": {"cell": {"a": 6.105, "c": 3.723}, "sites": [["Rb", "2e", 0, 0.5, 0.5], ["Al", "1a", 0, 0, 0], ["H", "1b", 0, 0, 0.5], ["H", "4j", 0.2007, 0.2007, 0]], "relaxed_in": "r²SCAN", "starting_structure": "a calculated one, made by putting other elements into a structure from the Materials Project or the Crystallography Open Database and relaxing it with the learned potential PET-OMat"}, "ground_state": {"method": "r²SCAN", "program": "dft", "energy_above_hull_meV_per_atom": 0, "magnetic_order": "none"}, "notes_on_the_results": {"notes": ["The remaining notes are on the crystal's structure and ground state.", "Learned potentials relaxed some other structures of this formula and put them higher, and DFT didn't calculate them, so one may still be lower."]}, "run_times": {"this_property": ["r²SCAN single point with band energies, 5 runs (8 atoms, 72 k-points): from 5 s (bands at 1 k-point) to 7 s (bands at 151 k-points) on 4 vCPUs (AMD EPYC), summing to 31 s.", "r²SCAN single point with band energies, 2 runs (8 atoms, 72 k-points, bands at 320 k-points): 5 s each on 16 vCPUs (AMD EPYC).", "BoltzTraP2, band interpolation and Boltzmann transport (8 atoms, 2 bands, 334 irreducible k-points): 17 s on 4 vCPUs (AMD EPYC).", "Together these used 5.9 vCPU-minutes."]}}